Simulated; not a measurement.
{"formula": "PrCrO3", "space_group": "Pnma", "property": "orbital make-up of the electronic states", "method": {"name": "r²SCAN+U (U = 1 eV on Cr), with Löwdin's projections of the states", "program": "our DFT code", "known_error": "In our tests on eleven compounds of Cr to Ni, VASP's U, which acts on other orbitals than our DFT code's, gave the d states 1 to 9 points more of the valence edge, in one made the lowest empty state another band's, and moved the d states' centre up by up to 0.4 eV and the anion's p down by up to 0.6 in the five where those were compared, while another choice of orbitals often changes a share by 10 to 60% of itself."}, "notes": ["Our DFT code projects the states on free atoms' orbitals, made orthogonal by Löwdin's method, and our own script averages over energy, so counts and shares are approximate.", "A shell's centre is the mean energy of the middle 80% of its filled states, over all its element's atoms, and its marks are the means around their 10% and 90% points. Its count includes its share of the bonds, so a formally empty shell has one too.", "What a shell has below the lowest energy that is counted, as in the 2s bands of N, O and F, is left out, so its count can be short.", "Energies are from the valence-band top, and states are counted down to −12 eV. A shell may have gaps between its marks, so its centre is a mean and needn't be a level. Weight in a distant band can pull a mark far out, and the centre too.", "The U lowers the filled states of the shell that it acts on and raises the empty ones, so these figures depend on its size.", "The shares of the highest filled and the lowest empty state are means over any states that are degenerate with them. Those within 0.3 eV can differ, since a flatter band nearby can outweigh that state.", "The rest of the states lies in shells that aren't named, such as most elements' outer s, or in no orbital, as between the atoms. Most metals' empty p shells aren't projected on, so their neighbours' counts and shares take in part of that weight.", "The d shell of Pr is wide enough to take in part of the neighbours' states, so its weight in the filled states can be too high.", "The remaining notes are on the crystal's structure and ground state.", "Pr is calculated as trivalent, with its 4f electrons held in the core, so their moment and levels are left out. Its PAW file is pslibrary's, regenerated with an added f projector that was set by agreement with VASP.", "Pr's filled 4f level can really lie above the anions' bands, and narrow the gap greatly.", "In our tests on oxides, the gap in r²SCAN with a U missed measured ones by 0.5 eV on average, and was about as often too wide as too narrow.", "r²SCAN+U can choose the wrong magnetic order, or give one to a crystal that really has none."], "structure": {"cell": {"a": 5.507, "b": 7.748, "c": 5.474}, "sites": [["Pr", "4c", 0.0376, 0.25, 0.4914], ["Cr", "4a", 0, 0, 0], ["O", "4c", 0.4855, 0.25, 0.5748], ["O", "8d", 0.2165, 0.5403, 0.7163]], "relaxed_in": "r²SCAN+U (U = 1 eV on Cr)", "starting_structure": "a calculated one from the Materials Project"}, "values": {"filled_shells": {"Pr 5d": {"electrons_per_atom": 1.2, "centre_eV": -3.63, "lower_mark_eV": -5.3, "upper_mark_eV": -1.4}, "Cr 3d": {"electrons_per_atom": 4.1, "centre_eV": -2.32, "lower_mark_eV": -4.9, "upper_mark_eV": -0.2}, "O 2p": {"electrons_per_atom": 5.0, "centre_eV": -3.21, "lower_mark_eV": -5.1, "upper_mark_eV": -1.3}}, "shares_within_0.3_eV_of_the_valence_band_top_percent": {"Cr 3d": 58, "O 2p": 37, "Pr 5d": 3, "the rest": 3}, "shares_within_0.3_eV_of_the_conduction_band_bottom_percent": {"Cr 3d": 81, "O 2p": 7, "Pr 5d": 2, "the rest": 10}, "shares_of_the_highest_filled_state_percent": {"Cr 3d": 56, "O 2p": 39, "Pr 5d": 2, "the rest": 2}, "shares_of_the_lowest_empty_state_percent": {"Cr 3d": 83, "O 2p": 4, "Pr 5d": 4, "the rest": 9}}, "ground_state": {"method": "r²SCAN+U", "program": "our DFT code", "energy_above_hull_meV_per_atom": 0, "magnetic_order_without_4f_moments": "antiferromagnetic"}, "run_times": {"this_property": ["Our DFT code, r²SCAN+U single point with density of states (20 atoms, 100 k-points, 700-point k-mesh for the density of states, spin-polarised): 84 s on 16 vCPUs (AMD EPYC)."]}}